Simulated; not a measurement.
{"formula": "MgAgGa", "space_group": "Pmma", "property": "relaxed structure and formation energy", "method": {"name": "r²SCAN", "program": "dft", "known_error": "On alloys and other crystals with few anions or none in our tests, it missed measured formation enthalpies by 0.05 eV per atom and volumes by 1.5% on average. Its competing phases and elements may have used any of our builds. Put on one zero, their energies agreed within 0.13 meV per atom in nine of ten, but about one magnetic run in fifty ended in another state."}, "notes": ["A learned potential took the relaxation's first steps, and DFT finished it. No distortion of lower symmetry was looked for, except any that an order of spins or orbitals brings, so the crystal may be unstable against one.", "The hull is built from a list of measured and predicted phases of these elements, in the same method. Most of those were relaxed by a learned potential and then loosely by DFT, which in a few left the potential's cell as it was.", "In our tests the cohesive energies of 22 transition metals missed by 0.4 eV per atom on average, and a compound carries its elements' errors in proportion.", "The states at the Fermi level are averaged over about 0.1 eV.", "The formation energy is relative to hcp Mg, fcc Ag and α-Ga."], "structure": {"cell": {"a": 4.66, "b": 3.002, "c": 7.768}, "sites": [["Mg", "2e", 0.25, 0, 0.2349], ["Ag", "2f", 0.25, 0.5, 0.905], ["Ga", "2f", 0.25, 0.5, 0.5733]], "relaxed_in": "r²SCAN", "before_relaxation": {"source": "a calculated one from the Alexandria database", "space_group": "Pmma", "cell": {"a": 4.621, "b": 3.052, "c": 7.995}, "sites": [["Mg", "2e", 0.25, 0, 0.2277], ["Ag", "2f", 0.25, 0.5, 0.9027], ["Ga", "2f", 0.25, 0.5, 0.576]]}}, "values": {"formation_energy_eV_per_atom": -0.121, "energy_above_hull_meV_per_atom": 35, "cohesive_energy_eV_per_atom": 2.59, "band_gap_eV": 0.0, "states_at_fermi_level_per_eV_per_atom": 0.3, "unenhanced_sommerfeld_coefficient_mJ_per_K2_per_mol_of_atoms": 0.71, "density_g_per_cm3": 6.17, "volume_Å3_per_atom": 18.11, "magnetic_order": "none", "dimensions_of_bonding": 3, "is_polar": false, "nearest_neighbours_Å": {"Ag–Ga": 2.58, "Mg–Ag": 2.97}, "neighbours": {"Mg": "6 Ag (2 at 2.97 and 4 at 2.98 Å), 2 Mg at 3.00 Å and 6 Ga (2 at 3.03 and 4 at 3.15 Å)", "Ag": "1 Ga at 2.58 Å, 4 Ag (2 at 2.76 and 2 at 3.00 Å) and 6 Mg (2 at 2.97 and 4 at 2.98 Å)", "Ga": "1 Ag at 2.58 Å, 4 Ga (2 at 2.59 and 2 at 3.00 Å) and 6 Mg (2 at 3.03 and 4 at 3.15 Å)"}, "lowest_mixture_of_other_formulas": [{"formula": "Mg2Ga5", "space_group": "I4/mmm", "share_of_atoms": 0.467, "formation_energy_eV_per_atom": -0.137, "structure_is_from": "the Materials Project"}, {"formula": "MgAg", "space_group": "Pm-3m", "share_of_atoms": 0.267, "formation_energy_eV_per_atom": -0.211, "structure_is_from": "the Materials Project"}, {"formula": "MgAg3", "space_group": "Cmcm", "share_of_atoms": 0.267, "formation_energy_eV_per_atom": -0.13, "structure_is_by_analogy": true}], "energy_above_that_mixture_meV_per_atom": 34}, "notes_on_the_results": {"notes": ["The crystal lies 35 meV per atom above another structure of this formula, one built by analogy with a form of MgAuGa, in space group P-62m. That structure has a formation energy of −0.156 eV per atom and 17.7 Å³ per atom, and is listed with 9 atoms in its primitive cell. On its own mesh of k-points, that structure's gap is zero in r²SCAN.", "No lower state came from starting with parallel spins."]}, "run_times": {"relaxation_and_ground_state": ["The learned potential PET-MAD, first guess at the structure, which DFT may not use (6 atoms): 13 s on 4 vCPUs (AMD EPYC).", "r²SCAN single point, 5 runs (6 atoms): from 5 s (288 k-points, light settings) to 19 s (288 k-points, spin-polarised, light settings) on 4 vCPUs, summing to 56 s.", "r²SCAN relaxation (6 atoms, 352 k-points, 9 steps): 38 s on 4 vCPUs (Intel Xeon).", "r²SCAN relaxation (6 atoms, 800 k-points, 8 steps): 9 s on 16 vCPUs (AMD EPYC).", "r²SCAN single point with band energies (6 atoms, 400 k-points, bands at 332 k-points): 6 s on 16 vCPUs (AMD EPYC).", "Together these used 11 vCPU-minutes."]}}